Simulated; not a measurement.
{"series": "Permittivity and gap: rutile TiO₂ with 2 Al for Ti and 1 O vacancy in 16 formula units, in the lowest arrangement found, as a (hkl) film at +1% biaxial strain", "what_changes": "the film's plane", "about": "These values are gathered from the members' own records, and the series may have further members that aren't given here. A pair of members is compared in the methods that have both. The methods disagree on it if two put it in opposite orders, each by more than any stated margin, and it's otherwise too close to tell if one is within that margin. Signs are counted likewise. A percentage is null where the mean size is within the margin. Agreement between methods doesn't show that they're right.", "quantities": [{"methods_and_checks": ["DFT in VASP at 0 K, in small ordered cells, from structures that the learned potential PET-MAD proposed. Each functional has its own relaxations. A ferroelectric cell's permittivity is that of one frozen domain. So a dopant or strain that makes it more polar can lower it here, and yet raise it at room temperature, by bringing the Curie point nearer. No such permittivity has a check against measurements. Of the checks against measurements that bear on such cells, r²SCAN+rVV10 passed 1 and missed 4, as the members' records say. It missed the check of changes with doping and alloying. A doped cell is one arrangement in one shape of cell, either of which can decide the sign of a change. Undoped rutile TiO₂ is much too soft here. Its permittivity in r²SCAN+rVV10 is about 270 along a and 440 along c, against a measured 90 and 167 at room temperature, and 115 and 251 at 4 K (Samara and Peercy). So it probably turns polar too readily with strain or dopants. In PBEsol even the stress-free crystal distorts, by its vibration at (½, ½, ¼), which the real one doesn't."], "members": [{"note": "Its own record lists a doubt.", "PBEsol": 6.0, "LDA": 0.8}, {"note": "Its own record lists a doubt."}, {"note": "Its own record lists a doubt."}, {"note": "Its own record lists a doubt."}]}, {"methods_and_checks": ["DFT in VASP at 0 K, in small ordered cells, from structures that the learned potential PET-MAD proposed. Each functional has its own relaxations. A ferroelectric cell's permittivity is that of one frozen domain. So a dopant or strain that makes it more polar can lower it here, and yet raise it at room temperature, by bringing the Curie point nearer. No such permittivity has a check against measurements. Of the checks against measurements that bear on such cells, r²SCAN+rVV10 passed 1 and missed 4, as the members' records say. It missed the check of changes with doping and alloying. A doped cell is one arrangement in one shape of cell, either of which can decide the sign of a change. Undoped rutile TiO₂ is much too soft here. Its permittivity in r²SCAN+rVV10 is about 270 along a and 440 along c, against a measured 90 and 167 at room temperature, and 115 and 251 at 4 K (Samara and Peercy). So it probably turns polar too readily with strain or dopants. In PBEsol even the stress-free crystal distorts, by its vibration at (½, ½, ¼), which the real one doesn't."], "members": [{"note": "Its own record lists a doubt.", "LDA": 2.0}, {"note": "Its own record lists a doubt."}, {"note": "Its own record lists a doubt.", "r²SCAN+rVV10": 5.0}, {"note": "Its own record lists a doubt.", "LDA": 8.0}]}, {"quantity": "the permittivity between fields of ±1 MV/cm normal to the film", "methods_and_checks": ["DFT in VASP at 0 K, in small ordered cells, from structures that the learned potential PET-MAD proposed. Each functional has its own relaxations. Of the checks against measurements that bear on such cells, r²SCAN+rVV10 passed none and missed 1, as the members' records say. A doped cell is one arrangement in one shape of cell, either of which can decide the sign of a change."], "members": [{"note": "The field switches it in r²SCAN+rVV10 and PBEsol. Its own record lists a doubt."}, {"note": "Its own record lists a doubt."}, {"note": "The field switches it in r²SCAN+rVV10 and PBEsol. Its own record lists a doubt."}, {"note": "Its own record lists a doubt."}]}, {"quantity": "the gap, in eV", "methods_and_checks": ["DFT in VASP at 0 K, in small ordered cells, from structures that the learned potential PET-MAD proposed. Each functional has its own relaxations, but for the hybrids and any G₀W₀, which are on the r²SCAN+rVV10 structures. Of the checks against measurements that bear on such cells, HSE06 passed 1 and missed none, as the members' records say. A doped cell is one arrangement in one shape of cell, either of which can decide the sign of a change."], "members": [{"note": "Its own record lists a doubt.", "r²SCAN+rVV10": 2.32, "PBEsol": 2.05, "LDA": 1.92, "HSE06": 3.5, "dielectric-dependent hybrid": 3.32}, {"note": "Its own record lists a doubt.", "r²SCAN+rVV10": 2.35, "PBEsol": 2.04, "LDA": 1.95, "HSE06": 3.55, "dielectric-dependent hybrid": 3.35}, {"note": "Its own record lists a doubt.", "r²SCAN+rVV10": 2.33, "PBEsol": 2.05, "LDA": 1.92, "HSE06": 3.52, "dielectric-dependent hybrid": 3.34}, {"note": "Its own record lists a doubt.", "r²SCAN+rVV10": 2.33, "PBEsol": 2.0, "LDA": 1.93, "HSE06": 3.52, "dielectric-dependent hybrid": 3.33}]}]}